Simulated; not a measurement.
{"formula": "BaSeS2", "space_group": "P-42_1m", "property": "Seebeck coefficient against doping and temperature", "of": {"carriers": "electrons"}, "method": {"name": "Boltzmann equation at a constant relaxation time, on HSE06's bands with spin–orbit coupling, as our own script fitted them to its levels and r²SCAN's", "program": "The DFT code and BoltzTraP2 26.3.1", "known_error": "In our only tests with gaps over 1 eV in r²SCAN, on three oxides and TiCoSb, whose gaps reach 2.2 eV, it fell short of all 14 measured coefficients, typically by a third."}, "notes": ["BoltzTraP2 interpolated the bands from 101 k-points that symmetry leaves distinct, and misses further points near the edges by about 1 meV.", "Each mass is that of one parabolic band with as many electrons and the same conductivity or Seebeck coefficient.", "The values without an axis are for grains of all orientations side by side.", "While one sign of carrier conducts, the coefficient depends on how the relaxation time changes with energy, and not on its length. The second set of values has scattering in proportion to the density of states, which in doped crystals missed measurements by more, nearly always falling short, and sometimes had the wrong sign.", "Doping only moves the Fermi level in the static crystal's bands, which is crude at 10²¹ per cm³. Phonon drag and polarons are left out, and whether the crystal can be so doped or so heated isn't calculated.", "The remaining notes are on the crystal's structure and ground state.", "The gap in r²SCAN+rVV10 is typically 20 to 30% too narrow, by our tests."], "structure": {"cell": {"a": 7.051, "c": 4.088}, "sites": [["Ba", "2a", 0, 0, 0], ["Se", "2c", 0, 0.5, 0.1783], ["S", "4e", 0.1855, 0.6855, 0.4838]], "relaxed_in": "r²SCAN+rVV10", "starting_structure": "a calculated one from the Open Quantum Materials Database"}, "values": {"net_doping_per_cm3": [1e+18, 1e+19, 1e+20, 1e+21], "seebeck_coefficient_microvolt_per_K": {"300 K": [-449, -256, -99, -54], "600 K": [-557, -361, -184, -95], "900 K": [-638, -441, -257, -128]}, "seebeck_coefficient_with_scattering_by_density_of_states_microvolt_per_K": {"300 K": [-390, -200, -54, 2], "600 K": [-482, -287, -109, -12], "900 K": [-543, -345, -158, -36]}, "seebeck_coefficient_by_axis_microvolt_per_K": {"a": {"300 K": [-448, -254, -97, -48], "600 K": [-551, -355, -177, -83], "900 K": [-626, -429, -243, -112]}, "c": {"300 K": [-456, -264, -114, -70], "600 K": [-588, -392, -220, -127], "900 K": [-690, -493, -309, -168]}}, "conductivity_over_relaxation_time_1e18_per_ohm_m_s": {"300 K": [0.041, 0.41, 3.6, 26], "600 K": [0.036, 0.36, 3.3, 25], "900 K": [0.031, 0.31, 3.0, 24]}, "conductivity_over_relaxation_time_by_axis_1e18_per_ohm_m_s": {"a": {"300 K": [0.053, 0.52, 4.6, 29], "600 K": [0.045, 0.45, 4.1, 28], "900 K": [0.038, 0.38, 3.5, 26]}, "c": {"300 K": [0.017, 0.17, 1.7, 20], "600 K": [0.017, 0.17, 1.7, 20], "900 K": [0.018, 0.18, 1.9, 21]}}, "fermi_level_above_the_conduction_band_bottom_eV": {"300 K": [-0.07, -0.01, 0.1, 0.33], "600 K": [-0.2, -0.08, 0.06, 0.31], "900 K": [-0.36, -0.18, 0.01, 0.28]}, "conductivity_mass_in_electron_masses": {"300 K": [0.68, 0.69, 0.78, 1.1], "600 K": [0.79, 0.79, 0.85, 1.1], "900 K": [0.9, 0.9, 0.94, 1.2]}, "seebeck_mass_in_electron_masses": {"300 K": [0.71, 0.71, 0.77, 1.8], "600 K": [0.82, 0.82, 0.9, 1.7], "900 K": [1.0, 1.0, 1.1, 1.6]}, "highest_power_factor_over_relaxation_time_1e10_W_per_m_K2_s": {"300 K": 7.6, "600 K": 23, "900 K": 40}, "doping_at_that_power_factor_per_cm3": {"300 K": 1e+21, "600 K": 1e+21, "900 K": 1e+21}, "seebeck_coefficient_at_that_power_factor_microvolt_per_K": {"300 K": -54, "600 K": -95, "900 K": -128}, "with_a_coefficient_of_at_least_100_microvolt_per_K": {"highest_power_factor_over_relaxation_time_1e10_W_per_m_K2_s": {"300 K": 3.7, "600 K": 22}, "doping_at_that_power_factor_per_cm3": {"300 K": 6e+19, "600 K": 8e+20}, "seebeck_coefficient_at_that_power_factor_microvolt_per_K": {"300 K": -128, "600 K": -100}}, "gap_of_these_bands_eV": 2.24}, "ground_state": {"method": "r²SCAN+rVV10", "program": "dft", "energy_above_hull_meV_per_atom": 0, "magnetic_order": "none"}, "notes_on_the_results": {"notes": ["The bands are r²SCAN's, corrected by a fit to HSE06's own levels at 39 k-points. Near the edges the fit misses a point that is left out of it by about 2 meV, on average.", "The bands have a gap of 2.24 eV, against a gap of 1.58 eV in r²SCAN with spin–orbit coupling.", "Within 0.3 eV of their bottom, the conduction bands have minima at Γ (one valley) and at Γ (one valley, 0.30 eV higher).", "The highest power factor is sought among the dopings of 10¹⁷ to 10²¹ per cm³ that give the coefficient the carriers' own sign, and leave the Fermi level within 0.5 eV of the gap. At 300, 600 and 900 K it is still rising at one of those limits. At 300 and 600 K its coefficient is under 100 μV/K in size, so the carriers' own conduction of heat would leave a poor thermoelectric."]}, "run_times": {"this_property": ["r²SCAN single point, 2 runs (8 atoms): 6 s (48 k-points) and 11 s (180 k-points) on 4 vCPUs (AMD EPYC).", "r²SCAN single point with band energies, 2 runs (8 atoms, 48 k-points): 8 s (bands at 3 k-points) and 14 s (bands at 54 k-points) on 4 vCPUs (AMD EPYC).", "r²SCAN+SOC single point with band energies, 3 runs (8 atoms, 48 k-points): from 15 s (bands at 30 k-points) to 32 s (bands at 68 k-points) on 16 vCPUs, summing to 69 s.", "r²SCAN+SOC single point with band energies (8 atoms, 48 k-points, bands at 9 k-points): 24 s on 4 vCPUs (Intel Xeon).", "Gaussian-process model of a hybrid's correction to the bands, 3 runs: 1 to 2 s each on 4 vCPUs (AMD EPYC), summing to 4 s.", "HSE06+SOC single point with band energies, 2 runs (8 atoms, 45 k-points, light settings): 3.0 min (bands at 12 k-points) and 3.7 min (bands at 18 k-points) on 16 vCPUs (Intel Xeon).", "BoltzTraP2, band interpolation and Boltzmann transport (8 atoms, 14 bands, 101 irreducible k-points): 4 s on 4 vCPUs (AMD EPYC).", "BoltzTraP2, band interpolation and search for valleys (8 atoms, 14 bands, 101 irreducible k-points): 2 s on 4 vCPUs (AMD EPYC).", "Together these used 2.2 vCPU-hours."]}}